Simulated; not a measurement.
{"subject": "Diffusion of one Fe adatom on bare anatase TiO₂(101)", "series": ["Adatoms on bare anatase TiO₂(101), in which the adatom changes", "Fe adatoms on bare faces of compounds and semiconductors, in which the substrate changes"], "substrate": "The cell has Ti₄₈O₉₆ and one adatom, in 11.33 × 10.25 Å at 90°, and is 28.3 Å high. The slab was cut from the bulk crystal, with 4 corrugated layers, of which the lowest is held. Its back is bare. Its lattice constants are r²SCAN+rVV10's. The clean slab was relaxed in each semilocal method, also from one random shake, which found nothing lower by over 0.02 eV.", "method": {"r²SCAN+rVV10": "Plane-wave PAW in the DFT code, with a cutoff of 570 eV (the middle of a smooth one), 2 × 2 k-points shifted off Γ, Gaussian smearing of 0.01 eV extrapolated to zero, and a dipole correction. Spin is collinear, with a free moment. Each site and saddle is converged to 0.03 eV/Å on DFT's own forces, and each saddle's DFT curvature along its path is negative or nearly zero, unless a doubt says otherwise. Forces had an SCF tolerance of 1e-6 eV an atom, which is looser than the default. Each energy had the default, and the program's search for lower electronic states.", "rev-vdW-DF2": "Converged in the same way in the same cell, with a cutoff of 510 eV. r²SCAN+rVV10's points didn't give its barriers, so it had a search of its own, from those paths.", "PBEsol": "Converged in the same way in the same cell, with a cutoff of 510 eV. r²SCAN+rVV10's points didn't give its barriers, so it had a search of its own, from those paths.", "HSE06+D3(BJ)": "Single points on r²SCAN+rVV10's structures, at 510 eV, with the search for lower electronic states. D3 has its published weights, under which its coefficients can jump along a path, so the barriers are HSE06's without it. Only each route's highest saddle was repeated.", "search": "The learned potential PET-OMat-S v1.0.0 and then PET-OMAD-S v1.0.0, corrected to this case's 254 r²SCAN+rVV10 points, proposed the structures. From 14 unlike places it found 3 sites and traced 3 paths between sites. Exchange with the surface's atoms isn't covered. Every energy here is DFT's, but which sites a saddle joins, and the stability of each point in other directions, rest on that corrected potential. Further rounds let routes stop at minima beneath the surface that lie above the lowest site, but DFT converged no lower route, so the sites and routes are the earlier rounds'.", "left_out": "The energies have no zero-point or thermal part, and no spin–orbit coupling. The cell is neutral, and the surface has no defects but those named."}, "known_errors": ["Against 87 measured barriers on flat faces, mostly of metals, r²SCAN+rVV10's median error is 26% (0.08 eV), more often too high than too low, which misses our mark of 20%. Between cases that share an adatom or a substrate and differ by over 0.1 eV, it has the right order in 169 of 186 pairs, with a mean error of 47% of the mean difference. The measurements have errors too, and those of different laboratories sometimes differ severalfold. Only 9 of them aren't on metals (Ge(001), Si(001), TiO2(110), graphene), and there the median error is 31% (0.09 eV), or 26% in PBEsol.", "Against 26 measured adsorption energies of metal atoms, nearly all on metals, r²SCAN+rVV10's median error is 26% (0.53 eV; always guessing the measured median gives 15%), and it binds too strongly in 21. That misses our mark of 10%.", "A harder search from other starts, begun on another potential, was made for 19 random cases of this sort (4 slower ones, on the less symmetric faces above all, had not ended, and may do worse). It changed 1 of 18 barriers by over 0.03 eV (+0.12 eV), and 3 more had a value in only one of the searches. Rearranged structures are only met by chance, and it met one over 0.1 eV below the usual search's lowest in 4 of those cases. In one its lowest site was 0.1 eV (3%) lower.", "Thicker or wider slabs of this sort weren't tried with an adatom."], "meanings": "An adsorption energy is from the clean slab and the free atom, and is negative where the atom binds. A barrier for hopping is the highest saddle on the lowest route that was found from the adatom's lowest site to a copy of it, less that site's energy. A structure counts as rearranged, and not as a site, if an atom of the slab has left its place, or if the adatom lies over 2 Å below where it would touch the slab from above (by covalent radii).", "doubts": ["Some of these results are doubtful; see the notes after them."], "energies_eV": {"barrier for hopping, in the easiest direction": {"r²SCAN+rVV10": 1.239, "HSE06": 1.155}, "barrier for hopping, in any other direction": {"r²SCAN+rVV10": 2.069, "HSE06": 1.412}, "adsorption energy": {"r²SCAN+rVV10": -3.301, "rev-vdW-DF2": -3.147, "PBEsol": -3.704, "HSE06+D3(BJ)": -2.342}, "adsorption energy in the rearranged structure": {"r²SCAN+rVV10": -3.592}}, "not_found": ["rev-vdW-DF2 has no barrier for hopping in the easiest direction, as its search ended with no route whose site and highest saddle it had both matched to converged ones.", "PBEsol has no barrier for hopping in the easiest direction, as its search ended with no route whose site and highest saddle it had both matched to converged ones."], "agreement_between_methods": ["The barrier for hopping spans 0.084 eV among these 2 methods, or 7% of their mean size.", "The adsorption energy spans 1.362 eV among these 4 methods, or 44% of their mean size.", "They agree on the sign of each energy that more than one of them gives."], "routes_in_r²SCAN+rVV10": {"barrier for hopping, in the easiest direction": "The route runs along [010]. On the corrected potential the route has 2 moves, of 2.4 and 2.4 Å, and advances by (-3.8, 0.0) Å.", "barrier for hopping, in any other direction": "The route runs across [010]. On the corrected potential the route has 2 moves, of 3.9 and 2.4 Å, and advances by (-1.9, -5.1) Å."}, "sites_and_saddles_in_r²SCAN+rVV10": {"lowest site": {"nearest_neighbours_A": "2 O at 1.88, 1 O at 1.98, 1 O at 2.57, 2 Ti at 2.77, 2 Ti at 2.98", "height_over_the_clean_slab's_outermost_atom_A": 0.24, "most_displaced_atom_of_the_slab": "O, by 0.14 Å", "adatom's_Bader_charge_e": 1.15, "adatom's_Hirshfeld_moment_muB": 3.25, "cell's_moment_muB": 4.0, "highest_filled_and_lowest_empty_level_at_the_sampled_k_points_from_the_vacuum_eV": {"r²SCAN+rVV10": [-4.41, -4.29], "HSE06+D3(BJ)": [-4.02, -3.78]}, "atoms_around_the_adatom_A": "Fe 0.00 0.00 0.00; O -1.84 -0.37 -0.14; O 1.84 -0.37 -0.14; O 0.00 1.22 -1.55; O 0.00 -2.42 -0.87; Ti -1.95 0.91 -1.75; Ti 1.95 0.91 -1.75; Ti 1.94 -1.95 -1.14; Ti -1.94 -1.95 -1.14; O -1.92 -0.95 -2.61; O 1.92 -0.95 -2.61; O -1.89 2.71 -0.91; O 1.89 2.71 -0.91; Ti 0.00 3.26 -1.10"}, "saddle of the hop in the easiest direction": {"energy_over_the_lowest_site_eV": 1.239, "nearest_neighbours_A": "1 O at 1.90, 1 O at 1.99, 1 O at 2.11, 1 Ti at 2.45, 1 Ti at 2.72", "height_over_the_clean_slab's_outermost_atom_A": 0.61, "most_displaced_atom_of_the_slab": "O, by 0.25 Å", "adatom's_Bader_charge_e": 1.02, "adatom's_Hirshfeld_moment_muB": 3.08, "cell's_moment_muB": 2.0, "highest_filled_and_lowest_empty_level_at_the_sampled_k_points_from_the_vacuum_eV": {"r²SCAN+rVV10": [-4.04, -3.93], "HSE06+D3(BJ)": [-3.69, -3.48]}, "adatom's_rough_share_of_the_motion_along_the_path": 0.71, "atoms_around_the_adatom_A": "Fe 0.00 0.00 0.00; O -0.78 -1.65 -0.52; O -0.82 1.50 -1.02; O 0.99 -0.01 -1.86; Ti -0.91 -0.45 -2.23; Ti 1.07 2.04 -1.45; O 2.89 -1.54 -0.58; O -2.70 0.01 -1.95; O 2.93 1.48 -1.28; Ti 2.94 -0.36 -2.04; Ti -0.86 -3.20 -1.49; Ti -2.73 2.00 -1.43; O 1.11 3.62 -0.61; O -0.91 -2.22 -3.00; O 1.04 -3.65 -1.30; O -0.81 0.05 -4.08"}, "saddle of the hop in another direction": {"energy_over_the_lowest_site_eV": 2.069, "nearest_neighbours_A": "1 O at 1.94, 1 Ti at 2.58", "height_over_the_clean_slab's_outermost_atom_A": 1.35, "most_displaced_atom_of_the_slab": "O, by 0.18 Å", "adatom's_Bader_charge_e": 0.42, "adatom's_Hirshfeld_moment_muB": 4.04, "cell's_moment_muB": 4.0, "highest_filled_and_lowest_empty_level_at_the_sampled_k_points_from_the_vacuum_eV": {"r²SCAN+rVV10": [-5.08, -4.68], "HSE06+D3(BJ)": [-5.22, -4.22]}, "adatom's_rough_share_of_the_motion_along_the_path": 0.92, "atoms_around_the_adatom_A": "Fe 0.00 0.00 0.00; O -0.65 -0.06 -1.83; Ti 1.43 0.46 -2.10; O 1.40 2.14 -1.30; O -0.58 -3.02 -1.35; O 1.31 -1.44 -2.77; Ti -2.52 0.48 -2.24; Ti -0.58 -1.88 -2.80; O -2.48 2.07 -1.35; O 3.25 -0.04 -1.98; O -2.46 -1.47 -2.80; O 1.19 1.46 -3.67"}, "other site 1": {"energy_over_the_lowest_site_eV": 1.054, "nearest_neighbours_A": "1 O at 1.84, 1 O at 1.85, 1 Ti at 2.48", "height_over_the_clean_slab's_outermost_atom_A": 0.79, "most_displaced_atom_of_the_slab": "O, by 0.40 Å", "adatom's_Bader_charge_e": 0.93, "adatom's_Hirshfeld_moment_muB": 3.04, "cell's_moment_muB": 2.0, "highest_filled_and_lowest_empty_level_at_the_sampled_k_points_from_the_vacuum_eV": {"r²SCAN+rVV10": [-4.1, -4.0]}, "atoms_around_the_adatom_A": "Fe 0.00 0.00 0.00; O 0.00 -1.72 -0.64; O 0.00 1.52 -1.06; Ti 0.00 -0.54 -2.42; O 1.82 -0.02 -2.16; O -1.82 -0.02 -2.16; Ti 1.91 1.95 -1.61; Ti -1.91 1.95 -1.61; Ti 0.00 -3.28 -1.63; O 0.00 -2.30 -3.16; O 1.98 3.55 -0.77; O 3.74 -1.59 -0.79; O -1.98 3.55 -0.77; O -3.74 -1.59 -0.79"}, "rearranged structure": {"energy_over_the_lowest_site_eV": -0.291, "place": "beneath the surface", "nearest_neighbours_A": "1 O at 2.02, 2 O at 2.03, 1 O at 2.04, 1 O at 2.05, 1 Ti at 2.65, 1 Ti at 2.66, 1 Ti at 2.80, 1 Ti at 2.81, 2 Ti at 2.93", "height_over_the_clean_slab's_outermost_atom_A": -3.52, "most_displaced_atom_of_the_slab": "O, by 0.15 Å", "adatom's_Bader_charge_e": 1.27, "adatom's_Hirshfeld_moment_muB": 3.26, "cell's_moment_muB": 4.0, "highest_filled_and_lowest_empty_level_at_the_sampled_k_points_from_the_vacuum_eV": {"r²SCAN+rVV10": [-4.81, -4.67]}, "atoms_around_the_adatom_A": "Fe 0.00 0.00 0.00; O 0.00 0.12 2.01; O 0.00 1.55 -1.31; O 0.00 -1.85 -0.82; O 2.03 0.21 0.11; O -2.03 0.21 0.11; Ti 1.95 -1.61 -0.81; Ti -1.95 -1.61 -0.82; Ti 1.96 1.31 -1.52; Ti -1.96 1.31 -1.52; Ti 1.95 -0.25 2.17; Ti -1.95 -0.25 2.17; O 1.90 -2.07 1.16; O -1.90 -2.07 1.16; O 1.91 -0.51 -2.32; O -1.91 -0.51 -2.32; O 0.00 3.01 1.19; Ti 0.00 2.13 2.73; Ti 0.00 3.57 -0.75; O 1.88 3.15 -0.86; O -1.88 3.15 -0.86; O 1.87 1.57 2.93; O -1.87 1.57 2.93; Ti 0.00 -3.87 -1.51; O 1.88 -3.47 -1.39; O -1.88 -3.47 -1.38"}}, "in_the_other_searches": {"rev-vdW-DF2": {"lowest site": {"nearest_neighbours_A": "2 O at 1.88, 1 O at 1.97, 1 O at 2.64, 2 Ti at 2.74, 2 Ti at 3.00", "size_of_the_adatom's_moment_muB": 3.04}}, "PBEsol": {"lowest site": {"nearest_neighbours_A": "1 O at 1.86, 1 O at 1.87, 1 O at 1.94, 1 O at 2.55, 2 Ti at 2.69, 2 Ti at 2.94", "size_of_the_adatom's_moment_muB": 2.99}}}, "clean_surface": {"band_edges_on_a_Γ_centred_2x2_mesh_from_the_vacuum_eV": {"r²SCAN+rVV10": [-7.74, -4.99], "HSE06+D3(BJ)": [-8.47, -4.58]}, "the_same_at_the_k_points_of_the_adatom's_runs,_which_can_miss_the_edges": {"r²SCAN+rVV10": [-7.77, -4.86], "HSE06+D3(BJ)": [-8.5, -4.44]}}, "free_atom": {"moment_muB": {"r²SCAN+rVV10": 4.0, "rev-vdW-DF2": 4.0, "PBEsol": 4.0, "HSE06+D3(BJ)": 4.0}}, "notes_on_the_results": {"doubts": ["r²SCAN+rVV10 converged on a lower saddle than the one given, which the search's last paths don't include, so it may have missed a lower route.", "The search met a structure in which the atom has gone beneath the surface, or displaced or reacted with its atoms, and which is 0.29 eV lower in r²SCAN+rVV10. So any barriers are those of a metastable adatom, and the barrier to that structure, which wasn't calculated, may be lower.", "In r²SCAN+rVV10 a path between sites that is lower than the hop leads down into a rearranged structure, on the corrected potential. It wasn't counted as a hop, so the atom may well sink or react before it hops, and no rates are given.", "At the lowest site the atom lies within the top layers, with six or more of their atoms around it, so it is no ordinary adatom.", "For the lowest site, the program warned in HSE06+D3(BJ) that D3's coefficients switch near this geometry, which affects the adsorption energy.", "For the lowest site and saddle of the hop in the easiest direction, the program warned in HSE06+D3(BJ) that the gap may close between the k-points.", "In r²SCAN+rVV10 and HSE06+D3(BJ) the spin differs between a site and its saddle. The barrier assumes that it changes freely, and a crossing of the two states elsewhere on the path could lie higher."]}, "run_times": ["r²SCAN+rVV10 relaxation of a clean slab (144 atoms): 575 s on 16 vCPUs (Intel Xeon).", "search for sites and paths on the learned potential PET-OMat-S v1.0.0 (145 atoms): 2,393 s on 16 vCPUs (Intel Xeon).", "r²SCAN+rVV10 single points that steer the search in the DFT code, 18 runs (145 atoms): 643 to 3,570 s each on 16 vCPUs (AMD EPYC, AMD EPYC 9755, Intel Xeon, Intel Xeon 6975P-C, Intel Xeon Platinum 8259CL, Intel Xeon Platinum 8488C).", "search for sites and paths on the learned potential PET-OMAD-S v1.0.0, corrected to the DFT points so far, 21 runs (145 atoms): 870 to 9,282 s each on 16 vCPUs (AMD EPYC, Intel Xeon).", "r²SCAN+rVV10 points that settle a minimum, and its search for lower states, in the DFT code, 2 runs (145 atoms): 2,121 to 4,543 s each on 16 vCPUs (Intel Xeon).", "r²SCAN+rVV10 points that settle a saddle, and its search for lower states, in the DFT code, 3 runs (145 atoms): 857 to 14,730 s each on 16 vCPUs (Intel Xeon).", "r²SCAN+rVV10 single points that steer the search in the DFT code, 11 runs (145 atoms): 17 to 34 s each on one H100.", "r²SCAN+rVV10 points that settle a saddle, and its search for lower states, in the DFT code, 22 runs (145 atoms): 47 to 443 s each on one H100.", "r²SCAN+rVV10 points that settle a minimum, and its search for lower states, in the DFT code, 3 runs (145 atoms): 71 to 139 s each on one H100.", "r²SCAN+rVV10 single point of a clean slab, with the search for lower states, in the DFT code (144 atoms): 631 s on 16 vCPUs (Intel Xeon).", "r²SCAN+rVV10 states of a free atom in the DFT code (1 atoms): 213 s on 8 vCPUs (AMD EPYC).", "r²SCAN+rVV10 single point of a clean slab, for its band edges, in the DFT code (144 atoms): 10 s on one H200.", "r²SCAN+rVV10 single points for the adatom's vibrations in the DFT code, 3 runs (145 atoms): 44 to 58 s each on one H100.", "rev-vdW-DF2 relaxation of a clean slab, 2 runs (144 atoms): 95 to 493 s each on 16 vCPUs (AMD EPYC 9755, Intel Xeon).", "rev-vdW-DF2 single point of a clean slab, with the search for lower states, in the DFT code (144 atoms): 409 s on 16 vCPUs (Intel Xeon).", "rev-vdW-DF2 states of a free atom in the DFT code (1 atoms): 270 s on 8 vCPUs (AMD EPYC).", "rev-vdW-DF2 points that settle a saddle, and its search for lower states, in the DFT code, 2 runs (145 atoms): 69 to 87 s each on one H100.", "rev-vdW-DF2 points that settle a minimum, and its search for lower states, in the DFT code (145 atoms): 64 s on one H100.", "rev-vdW-DF2 single points that steer the search in the DFT code, 9 runs (145 atoms): 24 to 38 s each on one H100.", "PBEsol relaxation of a clean slab, 2 runs (144 atoms): 51 to 389 s each on 16 vCPUs (AMD EPYC 9755).", "PBEsol single point of a clean slab, with the search for lower states, in the DFT code (144 atoms): 182 s on 16 vCPUs (Intel Xeon 6975P-C).", "PBEsol states of a free atom in the DFT code (1 atoms): 42 s on 8 vCPUs (AMD EPYC).", "PBEsol points that settle a saddle, and its search for lower states, in the DFT code, 2 runs (145 atoms): 67 to 159 s each on one H100.", "PBEsol points that settle a minimum, and its search for lower states, in the DFT code (145 atoms): 54 s on one H100.", "PBEsol single points that steer the search in the DFT code, 6 runs (145 atoms): 15 to 41 s each on one H100.", "HSE06+D3(BJ) single point of a clean slab, with the search for lower states, in the DFT code (144 atoms): 79 s on one H100.", "HSE06+D3(BJ) states of a free atom in the DFT code (1 atoms): 283 s on 8 vCPUs (Intel Xeon).", "HSE06+D3(BJ) single point of a clean slab, for its band edges, in the DFT code (144 atoms): 15 s on one H100.", "HSE06+D3(BJ) single points, with the search for lower states, in the DFT code (145 atoms): 351 s on one H100."]}